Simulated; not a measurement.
{"formula": "Mg3Si4O10(OH)2", "space_group": "P-1", "property": "electric field gradients and quadrupole couplings", "method": {"name": "r²SCAN+rVV10", "program": "dft", "known_error": "In our tests on 74 crystals, 83 quadrupole couplings of various elements lay typically 10% from the measured ones, and within 25% four times in five, though small ones can be far off."}, "notes": ["The gradients are for atoms at rest. Vzz is the tensor's principal value of largest size. A coupling is the size of eQVzz/h, for the isotope's tabulated quadrupole moment Q (Stone, IAEA, INDC(NDS)-0833, 2021). A site's number counts its element's sites in the structure's order.", "Our tests had no ²H. Where water or a CH₃, NH₃ or NH₄ group turns, a measured coupling is an average, and can be far smaller.", "The remaining notes are on the crystal's structure and ground state.", "The gap in r²SCAN+rVV10 is typically 20 to 30% too narrow, by our tests."], "caution": "Some of these results are doubtful; see the notes after them.", "structure": {"cell": {"a": 5.274, "b": 5.273, "c": 9.343, "alpha": 84.03, "beta": 79.78, "gamma": 60.15}, "sites": [["Mg", "1a", 0, 0, 0], ["Mg", "2i", 0.3334, 0.3334, 0.9998], ["H", "2i", 0.0649, 0.3403, 0.7808], ["Si", "2i", 0.2464, 0.9888, 0.2952], ["Si", "2i", 0.4206, 0.6781, 0.7048], ["O", "2i", 0.0335, 0.3379, 0.8854], ["O", "2i", 0.1044, 0.8795, 0.6466], ["O", "2i", 0.2987, 0.9958, 0.1188], ["O", "2i", 0.3689, 0.6717, 0.8812], ["O", "2i", 0.3633, 0.1849, 0.3555], ["O", "2i", 0.4282, 0.6532, 0.3535]], "relaxed_in": "r²SCAN+rVV10", "starting_structure": "a measured one from the Crystallography Open Database"}, "values": {"sites": {"Mg1": {"Vzz_1e21_V_per_m2": -0.57, "asymmetry": 0.97, "Vzz_axis": "towards a neighbouring O", "isotope": "25Mg", "quadrupole_coupling_size_MHz": 2.76, "highest_NQR_line_MHz": 0.735}, "Mg2": {"Vzz_1e21_V_per_m2": 0.44, "asymmetry": 0.29, "Vzz_axis": "at 69° to its shortest bond (to O)", "isotope": "25Mg", "quadrupole_coupling_size_MHz": 2.09, "highest_NQR_line_MHz": 0.618}, "H": {"Vzz_1e21_V_per_m2": 4.52, "asymmetry": 0.0, "isotope": "2H", "quadrupole_coupling_size_MHz": 0.312, "highest_NQR_line_MHz": 0.234}, "Si1": {"Vzz_1e21_V_per_m2": -0.178, "asymmetry": 0.32}, "Si2": {"Vzz_1e21_V_per_m2": -0.169, "asymmetry": 0.38}, "O1": {"Vzz_1e21_V_per_m2": 13.7, "asymmetry": 0.0, "isotope": "17O", "quadrupole_coupling_size_MHz": 8.47, "highest_NQR_line_MHz": 2.54}, "O2": {"Vzz_1e21_V_per_m2": 9.06, "asymmetry": 0.14, "isotope": "17O", "quadrupole_coupling_size_MHz": 5.61, "highest_NQR_line_MHz": 1.68}, "O3": {"Vzz_1e21_V_per_m2": 4.89, "asymmetry": 0.01, "isotope": "17O", "quadrupole_coupling_size_MHz": 3.03, "highest_NQR_line_MHz": 0.908}, "O4": {"Vzz_1e21_V_per_m2": 4.9, "asymmetry": 0.01, "isotope": "17O", "quadrupole_coupling_size_MHz": 3.03, "highest_NQR_line_MHz": 0.91}, "O5": {"Vzz_1e21_V_per_m2": 8.95, "asymmetry": 0.15, "isotope": "17O", "quadrupole_coupling_size_MHz": 5.54, "highest_NQR_line_MHz": 1.65}, "O6": {"Vzz_1e21_V_per_m2": 9.06, "asymmetry": 0.14, "isotope": "17O", "quadrupole_coupling_size_MHz": 5.61, "highest_NQR_line_MHz": 1.68}}}, "ground_state": {"method": "r²SCAN+rVV10", "program": "dft", "energy_above_hull_meV_per_atom": 0, "magnetic_order": "none"}, "notes_on_the_results": {"notes": ["Where the asymmetry is near 1, Vzz's sign and axis say little."]}, "run_times": {"this_property": ["r²SCAN+rVV10 single point with electric field gradients (21 atoms, 196 k-points): 12 s on 16 vCPUs (AMD EPYC)."]}}